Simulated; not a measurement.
{"formula": "Rb4Pd3Br10", "space_group": "I4/mmm", "property": "relaxed structure and formation energy", "method": {"name": "r²SCAN+rVV10", "program": "dft", "known_error": "On compounds with a large volume per atom in our tests, it missed measured formation enthalpies by 0.06 eV per atom and volumes by 1.7% on average. Its competing phases and elements may have used any of our builds. Put on one zero, their energies agreed within 0.13 meV per atom in nine of ten, but about one magnetic run in fifty ended in another state."}, "notes": ["A learned potential took the relaxation's first steps, and DFT finished it. No distortion of lower symmetry was looked for, except any that an order of spins or orbitals brings, so the crystal may be unstable against one.", "The hull is built from a list of measured and predicted phases of these elements, in the same method. Most of those were relaxed by a learned potential and then loosely by DFT, which in a few left the potential's cell as it was.", "In our tests the cohesive energies of 22 transition metals missed by 0.4 eV per atom on average, and a compound carries its elements' errors in proportion.", "The states at the Fermi level are averaged over about 0.1 eV.", "A label such as Rb1 counts that element's sites, in the structure's order.", "The formation energy is relative to bcc Rb, fcc Pd (ferromagnetic in r²SCAN+rVV10, unlike the real metal; the moments lower that metal by about 10 meV per Pd atom) and solid Br₂.", "Our list of phases has no other structure of this formula, so none was compared.", "Without a U, r²SCAN+rVV10 can turn an insulating oxide or halide with moments into a metal.", "r²SCAN+rVV10 can give a metal moments that are too large, or that the real one lacks, and can choose the wrong order."], "values": {"formation_energy_eV_per_atom": -1.18, "energy_above_hull_meV_per_atom": 0, "cohesive_energy_eV_per_atom": 3.03, "band_gap_eV": 0.0, "states_at_fermi_level_per_eV_per_atom": 0.18, "unenhanced_sommerfeld_coefficient_mJ_per_K2_per_mol_of_atoms": 0.43, "density_g_per_cm3": 4.8, "volume_Å3_per_atom": 29.7, "magnetic_order": "antiferromagnetic", "kind_of_order_is_decided_in_this_method": true, "net_moment_μB_per_formula_unit": 0.0, "dimensions_of_bonding": 3, "is_polar": false, "nearest_neighbours_Å": {"Pd–Br": 2.57, "Rb–Br": 3.4}, "neighbours": {"Rb1": "9 Br (1 at 3.40, 4 at 3.48 and 4 at 3.70 Å)", "Rb2": "12 Br (4 at 3.64, 4 at 3.66 and 4 at 3.68 Å) [RbBr₁₂ cuboctahedron]", "Pd1 and Pd2": "6 Br at 2.57 to 2.63 Å [PdBr₆ octahedron]", "Br1, Br2 and Br4": "2 Pd at 2.57 to 2.63 Å (177 to 180° apart) and 4 Rb at 3.48 to 3.68 Å", "Br3": "1 Pd at 2.61 Å and 5 Rb (1 at 3.40 and 4 at 3.70 Å)"}, "lowest_mixture_of_other_formulas": [{"formula": "RbPdBr3", "space_group": "Pm-3m", "share_of_atoms": 0.588, "formation_energy_eV_per_atom": -1.071, "structure_is_from": "the Materials Project"}, {"formula": "Rb2PdBr4", "space_group": "P4/mmm", "share_of_atoms": 0.412, "formation_energy_eV_per_atom": -1.334, "structure_is_by_analogy": true}], "energy_above_that_mixture_meV_per_atom": -1}, "structure": {"cell": {"a": 5.202, "c": 37.316}, "sites": [["Rb", "4e", 0, 0, 0.3003], ["Rb", "4e", 0, 0, 0.4316], ["Pd", "2a", 0, 0, 0], ["Pd", "4e", 0, 0, 0.1394], ["Br", "4c", 0, 0.5, 0], ["Br", "4e", 0, 0, 0.0704], ["Br", "4e", 0, 0, 0.2093], ["Br", "8g", 0, 0.5, 0.1375]], "relaxed_in": "r²SCAN+rVV10", "before_relaxation": {"source": "a calculated one from the Alexandria database", "space_group": "I4/mmm", "cell": {"a": 5.305, "c": 37.941}, "sites": [["Rb", "4e", 0, 0, 0.3008], ["Rb", "4e", 0, 0, 0.4319], ["Pd", "2a", 0, 0, 0], ["Pd", "4e", 0, 0, 0.1389], ["Br", "4c", 0, 0.5, 0], ["Br", "4e", 0, 0, 0.0713], ["Br", "4e", 0, 0, 0.2077], ["Br", "8g", 0, 0.5, 0.1375]]}}, "notes_on_the_results": {"notes": ["Through its 6 Br, Pd1 shares corners with 6 Pd (Pd–Br–Pd 180°). Through its 6 Br, Pd2 shares corners with 5 Pd (Pd–Br–Pd 177 to 180°). That count leaves out Rb.", "It has no gap, as the valence and conduction bands overlap, by at least 0.32 eV."]}, "run_times": {"relaxation_and_ground_state": ["The learned potential PET-MAD, first guess at the structure, which DFT may not use (17 atoms): 11 s on 4 vCPUs (Intel Xeon).", "r²SCAN+rVV10 single point, 5 runs (17 atoms): from 14 s (49 k-points, light settings) to 24 s (25 k-points, spin-polarised) on 4 vCPUs (Intel Xeon), summing to 89 s.", "r²SCAN+rVV10 single point, 11 runs: from 9 s (17 atoms, 49 k-points, spin-polarised, light settings) to 2.3 min (34 atoms, 100 k-points, spin-polarised) on 16 vCPUs (Intel Xeon), summing to 5.5 min.", "r²SCAN+rVV10 relaxation, 5 runs (spin-polarised): from 32 s (17 atoms, 81 k-points, 7 steps) to 59 s (34 atoms, 48 k-points, 4 steps) on 16 vCPUs, summing to 3.4 min.", "r²SCAN+rVV10 single point with band energies, 2 runs (34 atoms, 100 k-points, spin-polarised): 51 s (bands at 35 k-points) and 3.0 min (bands at 84 k-points) on 16 vCPUs.", "Together these used 3.5 vCPU-hours."]}}